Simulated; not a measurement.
{"formula": "Ni4Cu2Zn3", "space_group": "C2/m", "property": "relaxed structure and formation energy", "method": {"name": "r²SCAN", "program": "dft", "known_error": "On alloys and other crystals with few anions or none in our tests, it missed measured formation enthalpies by 0.05 eV per atom and volumes by 1.5% on average. Its competing phases and elements may have used any of our builds. Put on one zero, their energies agreed within 0.13 meV per atom in nine of ten, but about one magnetic run in fifty ended in another state."}, "notes": ["A learned potential took the relaxation's first steps, and DFT finished it. No distortion of lower symmetry was looked for, except any that an order of spins or orbitals brings, so the crystal may be unstable against one.", "The hull is built from a list of measured and predicted phases of these elements, in the same method. Most of those were relaxed by a learned potential and then loosely by DFT, which in a few left the potential's cell as it was.", "In our tests the cohesive energies of 22 transition metals missed by 0.4 eV per atom on average, and a compound carries its elements' errors in proportion.", "The states at the Fermi level are averaged over about 0.1 eV.", "A label such as Ni1 counts that element's sites, in the structure's order.", "The formation energy is relative to ferromagnetic fcc Ni, fcc Cu and hcp Zn.", "Our list of phases has no other structure of this formula, so none was compared."], "structure": {"cell": {"a": 7.906, "b": 3.632, "c": 7.525, "beta": 107.71}, "sites": [["Ni", "4i", 0.0009, 0, 0.3328], ["Ni", "4i", 0.3341, 0, 0.1098], ["Cu", "4i", 0.3317, 0, 0.7791], ["Zn", "2a", 0, 0, 0], ["Zn", "4i", 0.3349, 0, 0.4379]], "relaxed_in": "r²SCAN", "before_relaxation": {"source": "a calculated one from the Alexandria database", "space_group": "C2/m", "cell": {"a": 8.035, "b": 3.669, "c": 7.658, "beta": 107.68}, "sites": [["Ni", "4i", 0.0012, 0, 0.3329], ["Ni", "4i", 0.3343, 0, 0.1101], ["Cu", "4i", 0.3314, 0, 0.7795], ["Zn", "2a", 0, 0, 0], ["Zn", "4i", 0.335, 0, 0.4378]]}}, "values": {"formation_energy_eV_per_atom": -0.105, "energy_above_hull_meV_per_atom": 64, "cohesive_energy_eV_per_atom": 3.53, "band_gap_eV": 0.0, "states_at_fermi_level_per_eV_per_atom": 0.63, "unenhanced_sommerfeld_coefficient_mJ_per_K2_per_mol_of_atoms": 1.49, "density_g_per_cm3": 9.0, "volume_Å3_per_atom": 11.44, "magnetic_order": "none", "dimensions_of_bonding": 3, "is_polar": false, "nearest_neighbours_Å": {"Ni–Zn": 2.47, "Ni–Cu": 2.48}, "neighbours": {"Ni1": "6 Zn at 2.50 to 2.57 Å, 3 Cu (1 at 2.51 and 2 at 2.54 Å) and 3 Ni (1 at 2.52 and 2 at 2.55 Å) [cuboctahedron]", "Ni2": "4 Zn (1 at 2.47 and 3 at 2.52 Å), 4 Cu (1 at 2.48, 1 at 2.52 and 2 at 2.53 Å) and 4 Ni (2 at 2.54 and 2 at 2.55 Å) [cuboctahedron]", "Cu": "7 Ni at 2.48 to 2.54 Å and 5 Zn (2 at 2.53, 2 at 2.55 and 1 at 2.57 Å) [cuboctahedron]", "Zn1": "8 Ni (2 at 2.50 and 6 at 2.52 Å) and 4 Cu at 2.55 Å [cuboctahedron]", "Zn2": "6 Ni at 2.47 to 2.57 Å, 3 Zn (1 at 2.49 and 2 at 2.60 Å) and 3 Cu (2 at 2.53 and 1 at 2.57 Å) [cuboctahedron]"}, "shortest_distances_of_other_pairs_Å": {"Cu–Cu": 3.57}, "lowest_mixture_of_other_formulas": [{"formula": "NiZn", "space_group": "P4/mmm", "share_of_atoms": 0.667, "formation_energy_eV_per_atom": -0.254, "structure_is_from": "the Materials Project"}, {"formula": "Cu", "share_of_atoms": 0.222}, {"formula": "Ni", "share_of_atoms": 0.111}], "energy_above_that_mixture_meV_per_atom": 64}, "notes_on_the_results": {"notes": ["No lower state came from starting with parallel or opposed spins. The first, coarse run had moments, which died in the relaxation."]}, "run_times": {"relaxation_and_ground_state": ["The learned potential PET-OMat, first guess at the structure, which DFT may not use (9 atoms): 8 s on 4 vCPUs (AMD EPYC).", "r²SCAN single point, 7 runs (9 atoms): from 11 s (320 k-points, light settings) to 31 s (320 k-points, spin-polarised, light settings) on 4 vCPUs (AMD EPYC), summing to 2.4 min.", "r²SCAN single point, 5 runs: from 10 s (18 atoms, 160 k-points, spin-polarised, light settings) to 35 s (18 atoms, 192 k-points, spin-polarised, light settings) on 16 vCPUs (AMD EPYC), summing to 1.7 min.", "r²SCAN relaxation, 2 runs (9 atoms, 384 k-points, spin-polarised): 23 s (6 steps) and 26 s (5 steps) on 16 vCPUs (AMD EPYC).", "r²SCAN single point with band energies (9 atoms, 480 k-points, bands at 593 k-points): 18 s on 16 vCPUs (AMD EPYC).", "Together these used 55 vCPU-minutes."]}}